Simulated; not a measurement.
{"material": "Ru on ZnO(0001)", "family": "contacts to zinc oxide and gallium oxide", "design": {"semiconductor": "ZnO", "face": "(0001)", "contact": "Ru"}, "name": "Ru on ZnO(0001)", "semiconductor": "ZnO", "semiconductor_face": "(0001)", "contact": "Ru", "contact_structure": "hcp", "contact_space_group": "P6_3/mmc", "spin": "none, so any magnetic order is left out", "terminating_element": null, "segregated_element": null, "method": "Periodic cells of alternating semiconductor and contact, each with two interfaces and its own orientation of the contact, which takes the strain. The learned potential PET-MAD chose each cell's endings and arrangement. Our DFT code then relaxed all but the semiconductor's middle in r²SCAN (PAW, 480 eV). A barrier joins r²SCAN's Fermi level to the bulk's HSE06 band edges through the electrostatic potential in that middle, with spin–orbit coupling in the valence edge. It is the named face's, and the interface energy is the mean of that face's and the opposite one's. The interface energy is against the bulk semiconductor and the strained contact, whose strain energy is the learned potential's, at the chemical potentials given, which are in the middle of any range that is left free, and against the pure element for any added atoms. That with no reservoir has each cell at the potentials that favour it least, of those that the two crystals allow. A relaxation has settled once its forces are under 0.12 eV/Å and the next step promises under 0.03 eV, or once they are under 0.35 eV/Å and two steps have gained under 0.03 eV.", "check_against_measurements": {"summary": "This method failed its comparison with measurements on such contacts. Against published electron barriers of 28 contacts on ZnO and β-Ga₂O₃, it was 0.57 eV off (root mean square), and 0.28 eV too low on average. The difference between two contacts was 0.75 eV off, which is worse than the 0.25 eV of predicting none, as it makes barriers vary with the metal far more than measured ones do. Compounds and interface energies are unchecked. That comparison came before the search was made to favour stoichiometric faces, and a rerun of most of its cases was still worse than predicting none. The calculated gaps of ZnO and β-Ga₂O₃ are only 2.50 and 4.19 eV, against a measured 3.35 (as quoted in Allen's thesis, University of Canterbury, 2008) and 4.88 (as quoted by Mock et al., Physical Review B 96, 245205, 2017), so hole barriers are probably too low. So these values are this method's, and aren't known to be a real contact's.", "properties": {}}, "notes": ["on this polar face the barrier is rough, as the potential's slope in the semiconductor's middle is followed in a straight line to the face", "every interface is clean and at 0 K; the search lets the outer 3 to 4 Å of each crystal mix, which for a reactive metal can take up most or all of the contact, as that may be only 11 Å thick", "the search is short and can miss the lowest arrangement, and the barriers have no image lowering or band bending", "the k-mesh is shifted to leave out the zone's centre, so states at a band's very edge aren't sampled; a negative barrier means that the Fermi level lies in the band, and its size is rough", "VASP supplied the band edges' small steps from the k-mesh to the true extrema, and the spin–orbit shift", "in choosing the cells, any more or less O than a stoichiometric face has was priced at whichever end of the semiconductor's range of chemical potentials favours it least", "the search could add or remove outer atoms, so the element that meets the contact needn't be the one that usually ends this face"], "electron_barrier_eV": 0.73, "hole_barrier_eV": 1.77, "hse06_band_gap_eV": 2.5, "interface_energy_J_per_m2": 2.53, "interface_energy_with_no_reservoir_J_per_m2": 2.53, "values_are": "means over the cells", "cells_without_a_result": 0, "barrier_standard_error_eV": 0.19, "barrier_standard_error_is": "from the 0.27 eV by which such a contact's cells usually scatter", "chemical_potentials_against_the_elements_eV": {"Zn": -1.64, "O": -1.64, "Ru": 0.0}, "cells": [{"contact_face": "(10-11)", "contact_strains_percent": [3.7, -0.1], "area_angstrom2": 54.5, "formula": "O54Ru56Zn54", "electron_barrier_eV": 0.64, "hole_barrier_eV": 1.86, "interface_energy_J_per_m2": 2.69, "rough_electron_barrier_at_the_opposite_face_eV": -0.3, "k_mesh": [6, 4, 1], "largest_force_eV_per_angstrom": 0.077, "relaxation_settled": true, "thickest_mixed_layer_angstrom": 0.0, "contact_atoms": 56, "contact_atoms_over_3.6_angstrom_from_the_semiconductors": 40, "structure_from_the_learned_potential": {"lattice_angstrom": [[0.0, 5.61, 0.0], [-9.716, 0.0, 0.0], [2.978, -2.662, 38.086]], "species": ["Ru", "Ru", "Ru", "Ru", "Ru", "Ru", "Ru", "Ru", "Ru", "Ru", "Ru", "Ru", "Ru", "Ru", "Ru", "Ru", "O", "O", "O", "O", "O", "O", "Zn", "Zn", "Zn", "Zn", "Zn", "Zn", "O", "O", "O", "O", "O", "O", "Zn", "Zn", "Zn", "Zn", "Zn", "Zn", "O", "O", "O", "O", "O", "O", "Zn", "Zn", "Zn", "Zn", "Zn", "Zn", "O", "O", "O", "O", "O", "O", "Zn", "Zn", "Zn", "Zn", "Zn", "Zn", "O", "O", "O", "O", "O", "O", "Zn", "Zn", "Zn", "Zn", "Zn", "Zn", "O", "O", "O", "O", "O", "O", "Zn", "Zn", "Zn", "Zn", "Zn", "Zn", "O", "O", "O", "O", "O", "O", "Zn", "Zn", "Zn", "Zn", "Zn", "Zn", "O", "O", "O", "O", "O", "Zn", "Zn", "O", "Zn", "Zn", "Zn", "Zn", "O", "O", "O", "O", "O", "Zn", "Zn", "O", "Zn", "Zn", "Zn", "Zn", "Ru", "Ru", "Ru", "Ru", "Ru", "Ru", "Ru", "Ru", "Ru", "Ru", "Ru", "Ru", "Ru", "Ru", "Ru", "Ru", "Ru", "Ru", "Ru", "Ru", "Ru", "Ru", "Ru", "Ru", "Ru", "Ru", "Ru", "Ru", "Ru", "Ru", "Ru", "Ru", "Ru", "Ru", "Ru", "Ru", "Ru", "Ru", "Ru", "Ru"], "cartesian_positions_angstrom": [[-3.693, 2.175, -14.958], [-8.582, 3.586, -14.949], [-3.736, 4.885, -14.946], [-8.549, 0.664, -14.954], [-1.483, 0.699, -14.616], [-6.341, 2.144, -14.607], [-1.461, 3.622, -14.582], [-6.318, 4.85, -14.565], [-9.569, 2.078, -13.078], [-4.716, 0.778, -13.045], [-9.636, 5.013, -12.898], [-4.767, 3.444, -12.896], [-2.398, 2.194, -12.668], [-2.588, 5.033, -12.671], [-7.443, 3.44, -12.661], [-7.272, 0.657, -12.646], [-0.013, 5.471, -10.806], [-4.823, 2.922, -10.798], [-1.661, 2.628, -10.712], [-8.039, 2.935, -10.686], [-3.161, 5.499, -10.679], [-6.56, 0.193, -10.678], [-9.652, 1.786, -10.26], [-4.928, 4.782, -10.186], [-3.327, 1.789, -10.1], [-1.566, 4.495, -10.09], [-6.41, 2.038, -10.061], [-8.093, 4.765, -10.005], [-9.693, 1.846, -8.256], [-4.877, 4.702, -8.198], [-3.264, 1.852, -8.153], [-1.603, 4.636, -8.14], [-6.461, 1.913, -8.112], [-8.092, 4.697, -8.073], [-1.6, 2.747, -7.536], [-3.236, 5.579, -7.523], [-8.123, 2.8, -7.506], [-6.459, 0.037, -7.483], [-4.841, 2.852, -7.487], [-0.02, 0.016, -7.49], [-6.473, 0.011, -5.525], [-8.106, 2.806, -5.544], [-3.235, -0.005, -5.557], [-4.85, 2.816, -5.532], [-0.008, 0.004, -5.534], [-1.616, 2.792, -5.569], [-8.098, 4.678, -4.901], [-0.002, 1.87, -4.889], [-4.854, 4.685, -4.889], [-6.478, 1.885, -4.896], [-1.623, 4.658, -4.902], [-3.234, 1.862, -4.901], [-8.097, 4.675, -2.929], [0.0, 1.87, -2.929], [-4.858, 4.675, -2.929], [-6.478, 1.87, -2.929], [-1.619, 4.675, -2.929], [-3.239, 1.87, -2.929], [-6.478, 0.0, -2.296], [-8.097, 2.805, -2.296], [-3.239, 0.0, -2.296], [-4.858, 2.805, -2.296], [0.0, 0.0, -2.296], [-1.619, 2.805, -2.296], [-6.478, 0.0, -0.316], [-8.097, 2.805, -0.316], [-3.239, 0.0, -0.316], [-4.858, 2.805, -0.316], [0.0, 0.0, -0.316], [-1.619, 2.805, -0.316], [-8.097, 4.675, 0.316], [0.0, 1.87, 0.316], [-4.858, 4.675, 0.316], [-6.478, 1.87, 0.316], [-1.619, 4.675, 0.316], [-3.239, 1.87, 0.316], [-8.097, 4.675, 2.296], [0.0, 1.87, 2.296], [-4.858, 4.675, 2.296], [-6.478, 1.87, 2.296], [-1.619, 4.675, 2.296], [-3.239, 1.87, 2.296], [-6.478, 0.0, 2.929], [-8.097, 2.805, 2.929], [-3.239, 0.0, 2.929], [-4.858, 2.805, 2.929], [0.0, 0.0, 2.929], [-1.619, 2.805, 2.929], [-6.475, 0.006, 4.904], [-8.102, 2.806, 4.911], [-3.242, 0.003, 4.909], [-4.858, 2.815, 4.904], [0.002, 0.006, 4.912], [-1.614, 2.799, 4.912], [-8.091, 4.677, 5.522], [0.003, 1.87, 5.552], [-4.863, 4.679, 5.541], [-6.474, 1.875, 5.52], [-1.621, 4.672, 5.511], [-3.245, 1.875, 5.522], [-6.463, 1.885, 7.496], [-3.259, 1.883, 7.504], [-1.62, 4.664, 7.495], [-4.867, 4.691, 7.525], [-8.082, 4.683, 7.505], [-9.716, 5.571, 8.111], [-3.229, 0.01, 8.1], [-9.708, 1.858, 7.553], [-1.64, 2.8, 8.115], [-6.485, 0.033, 8.147], [-4.868, 2.822, 8.153], [-8.066, 2.818, 8.124], [-3.19, 0.01, 10.072], [-6.502, 0.094, 10.126], [-1.639, 2.744, 10.106], [-8.066, 2.823, 10.108], [-4.877, 2.877, 10.141], [-9.684, 1.798, 10.563], [-4.858, 4.798, 10.735], [-0.011, 5.506, 10.115], [-3.282, 1.853, 10.854], [-1.655, 4.587, 10.858], [-8.049, 4.688, 10.885], [-6.475, 1.958, 10.986], [-0.04, 5.119, 13.001], [-4.874, 3.575, 13.03], [-4.872, 0.85, 13.017], [-0.04, 2.334, 13.095], [-2.695, 5.054, 13.305], [-7.543, 0.886, 13.3], [-7.514, 3.666, 13.321], [-2.62, 2.267, 13.373], [-1.1, 3.752, 14.997], [-5.948, 5.064, 14.948], [-1.093, 0.835, 14.988], [-5.968, 2.23, 14.989], [-8.561, 5.069, 15.309], [-3.73, 3.666, 15.32], [-8.581, 2.263, 15.334], [-3.715, 0.875, 15.323], [-2.221, 2.276, 17.024], [-2.234, 5.08, 17.036], [-7.084, 3.669, 17.024], [-7.086, 0.854, 17.027], [-4.85, 2.264, 17.376], [-4.854, 5.067, 17.371], [-9.707, 3.687, 17.379], [-9.706, 0.862, 17.382], [-3.342, 3.672, 19.05], [-3.343, 0.865, 19.039], [-8.199, 5.07, 19.056], [-8.197, 2.274, 19.032], [-5.959, 3.676, 19.411], [-5.959, 0.863, 19.41], [-1.105, 5.07, 19.418], [-1.1, 2.271, 19.406], [-4.446, 5.068, 21.078], [-4.438, 2.263, 21.081], [-9.297, 0.876, 21.079], [-9.306, 3.676, 21.076], [-7.065, 5.073, 21.433], [-7.077, 2.273, 21.401], [-2.221, 0.864, 21.407], [-2.21, 3.673, 21.429]]}, "structure_relaxed_in_r2scan": {"lattice_angstrom": [[0.0, 5.61, 0.0], [-9.716, 0.0, 0.0], [2.944, -2.662, 38.087]], "species": ["Ru", "Ru", "Ru", "Ru", "Ru", "Ru", "Ru", "Ru", "Ru", "Ru", "Ru", "Ru", "Ru", "Ru", "Ru", "Ru", "O", "O", "O", "O", "O", "O", "Zn", "Zn", "Zn", "Zn", "Zn", "Zn", "O", "O", "O", "O", "O", "O", "Zn", "Zn", "Zn", "Zn", "Zn", "Zn", "O", "O", "O", "O", "O", "O", "Zn", "Zn", "Zn", "Zn", "Zn", "Zn", "O", "O", "O", "O", "O", "O", "Zn", "Zn", "Zn", "Zn", "Zn", "Zn", "O", "O", "O", "O", "O", "O", "Zn", "Zn", "Zn", "Zn", "Zn", "Zn", "O", "O", "O", "O", "O", "O", "Zn", "Zn", "Zn", "Zn", "Zn", "Zn", "O", "O", "O", "O", "O", "O", "Zn", "Zn", "Zn", "Zn", "Zn", "Zn", "O", "O", "O", "O", "O", "Zn", "Zn", "O", "Zn", "Zn", "Zn", "Zn", "O", "O", "O", "O", "O", "Zn", "Zn", "O", "Zn", "Zn", "Zn", "Zn", "Ru", "Ru", "Ru", "Ru", "Ru", "Ru", "Ru", "Ru", "Ru", "Ru", "Ru", "Ru", "Ru", "Ru", "Ru", "Ru", "Ru", "Ru", "Ru", "Ru", "Ru", "Ru", "Ru", "Ru", "Ru", "Ru", "Ru", "Ru", "Ru", "Ru", "Ru", "Ru", "Ru", "Ru", "Ru", "Ru", "Ru", "Ru", "Ru", "Ru"], "cartesian_positions_angstrom": [[-3.655, 2.166, -14.972], [-8.544, 3.568, -14.949], [-3.697, 4.896, -14.951], [-8.512, 0.658, -14.969], [-1.432, 0.668, -14.61], [-6.295, 2.157, -14.605], [-1.438, 3.618, -14.606], [-6.29, 4.844, -14.592], [-9.562, 2.054, -13.086], [-4.71, 0.792, -13.061], [-9.629, 5.014, -12.89], [-4.76, 3.437, -12.899], [-2.373, 2.172, -12.704], [-2.604, 5.006, -12.674], [-7.453, 3.454, -12.665], [-7.258, 0.669, -12.688], [-0.014, 5.499, -10.787], [-4.836, 2.896, -10.791], [-1.668, 2.648, -10.71], [-8.077, 2.928, -10.688], [-3.191, 5.506, -10.688], [-6.558, 0.166, -10.683], [-9.68, 1.802, -10.228], [-4.934, 4.758, -10.176], [-3.325, 1.799, -10.099], [-1.576, 4.523, -10.092], [-6.44, 2.016, -10.078], [-8.1, 4.763, -10.009], [-9.702, 1.848, -8.227], [-4.882, 4.695, -8.186], [-3.267, 1.852, -8.143], [-1.61, 4.64, -8.136], [-6.469, 1.911, -8.119], [-8.098, 4.697, -8.068], [-1.61, 2.755, -7.534], [-3.243, 5.581, -7.525], [-8.122, 2.803, -7.508], [-6.465, 0.037, -7.49], [-4.85, 2.845, -7.492], [-0.022, 0.012, -7.488], [-6.474, 0.008, -5.524], [-8.106, 2.803, -5.538], [-3.237, -0.008, -5.553], [-4.852, 2.812, -5.529], [-0.01, 0.001, -5.527], [-1.618, 2.79, -5.561], [-8.098, 4.677, -4.903], [-0.004, 1.869, -4.891], [-4.856, 4.682, -4.892], [-6.479, 1.881, -4.898], [-1.625, 4.658, -4.903], [-3.236, 1.86, -4.903], [-8.097, 4.675, -2.929], [0.0, 1.87, -2.929], [-4.858, 4.675, -2.929], [-6.478, 1.87, -2.929], [-1.619, 4.675, -2.929], [-3.239, 1.87, -2.929], [-6.478, 0.0, -2.296], [-8.097, 2.805, -2.296], [-3.239, 0.0, -2.296], [-4.858, 2.805, -2.296], [0.0, 0.0, -2.296], [-1.619, 2.805, -2.296], [-6.478, 0.0, -0.316], [-8.097, 2.805, -0.316], [-3.239, 0.0, -0.316], [-4.858, 2.805, -0.316], [0.0, 0.0, -0.316], [-1.619, 2.805, -0.316], [-8.097, 4.675, 0.316], [0.0, 1.87, 0.316], [-4.858, 4.675, 0.316], [-6.478, 1.87, 0.316], [-1.619, 4.675, 0.316], [-3.239, 1.87, 0.316], [-8.097, 4.675, 2.296], [0.0, 1.87, 2.296], [-4.858, 4.675, 2.296], [-6.478, 1.87, 2.296], [-1.619, 4.675, 2.296], [-3.239, 1.87, 2.296], [-6.478, 0.0, 2.929], [-8.097, 2.805, 2.929], [-3.239, 0.0, 2.929], [-4.858, 2.805, 2.929], [0.0, 0.0, 2.929], [-1.619, 2.805, 2.929], [-6.468, 0.004, 4.897], [-8.097, 2.803, 4.904], [-3.238, 0.002, 4.904], [-4.852, 2.816, 4.896], [0.007, 0.004, 4.904], [-1.61, 2.796, 4.905], [-8.085, 4.677, 5.522], [0.008, 1.868, 5.558], [-4.857, 4.678, 5.55], [-6.466, 1.875, 5.525], [-1.616, 4.671, 5.514], [-3.242, 1.876, 5.531], [-6.448, 1.89, 7.49], [-3.252, 1.888, 7.504], [-1.609, 4.663, 7.488], [-4.855, 4.693, 7.524], [-8.067, 4.685, 7.493], [-9.702, 5.567, 8.118], [-3.215, 0.014, 8.114], [-9.697, 1.86, 7.547], [-1.63, 2.801, 8.134], [-6.473, 0.039, 8.16], [-4.858, 2.827, 8.182], [-8.05, 2.822, 8.132], [-3.159, 0.024, 10.076], [-6.479, 0.096, 10.126], [-1.616, 2.752, 10.114], [-8.039, 2.825, 10.101], [-4.858, 2.884, 10.164], [-9.656, 1.805, 10.549], [-4.828, 4.814, 10.744], [0.021, 5.512, 10.108], [-3.253, 1.866, 10.874], [-1.622, 4.604, 10.85], [-8.025, 4.687, 10.891], [-6.463, 1.956, 10.998], [-0.021, 5.113, 13.017], [-4.867, 3.578, 13.049], [-4.861, 0.845, 13.035], [-0.026, 2.318, 13.113], [-2.715, 5.052, 13.318], [-7.564, 0.888, 13.322], [-7.535, 3.668, 13.351], [-2.64, 2.247, 13.413], [-1.136, 3.731, 14.994], [-5.972, 5.057, 14.947], [-1.116, 0.836, 14.993], [-5.994, 2.234, 14.998], [-8.59, 5.067, 15.319], [-3.759, 3.668, 15.324], [-8.605, 2.267, 15.344], [-3.744, 0.85, 15.333], [-2.234, 2.271, 17.017], [-2.252, 5.071, 17.036], [-7.101, 3.66, 17.021], [-7.101, 0.857, 17.021], [-4.851, 2.261, 17.388], [-4.863, 5.058, 17.376], [-9.714, 3.686, 17.383], [-9.713, 0.852, 17.387], [-3.349, 3.671, 19.053], [-3.345, 0.859, 19.04], [-8.204, 5.064, 19.055], [-8.204, 2.267, 19.035], [-5.976, 3.669, 19.418], [-5.977, 0.858, 19.402], [-1.121, 5.067, 19.422], [-1.119, 2.267, 19.402], [-4.468, 5.07, 21.073], [-4.459, 2.256, 21.079], [-9.318, 0.874, 21.077], [-9.328, 3.662, 21.068], [-7.08, 5.068, 21.441], [-7.088, 2.256, 21.402], [-2.231, 0.869, 21.409], [-2.222, 3.668, 21.434]]}}, {"contact_face": "(0001)", "contact_strains_percent": [3.7, 3.7], "area_angstrom2": 27.3, "formula": "O27Ru32Zn27", "electron_barrier_eV": 0.81, "hole_barrier_eV": 1.69, "interface_energy_J_per_m2": 2.38, "rough_electron_barrier_at_the_opposite_face_eV": -0.3, "k_mesh": [6, 6, 1], "largest_force_eV_per_angstrom": 0.112, "relaxation_settled": true, "thickest_mixed_layer_angstrom": 0.0, "contact_atoms": 32, "contact_atoms_over_3.6_angstrom_from_the_semiconductors": 24, "structure_from_the_learned_potential": {"lattice_angstrom": [[0.0, 5.61, 0.0], [-4.858, -2.805, 0.0], [-2.396, -3.251, 40.571]], "species": ["Ru", "Ru", "Ru", "Ru", "Ru", "Ru", "Ru", "Ru", "O", "O", "O", "Zn", "Zn", "Zn", "O", "O", "O", "Zn", "Zn", "Zn", "O", "O", "O", "Zn", "Zn", "Zn", "O", "O", "O", "Zn", "Zn", "Zn", "O", "O", "O", "Zn", "Zn", "Zn", "O", "O", "O", "Zn", "Zn", "Zn", "O", "O", "O", "Zn", "Zn", "Zn", "O", "O", "O", "Zn", "Zn", "Zn", "O", "O", "O", "Zn", "Zn", "Zn", "Ru", "Ru", "Ru", "Ru", "Ru", "Ru", "Ru", "Ru", "Ru", "Ru", "Ru", "Ru", "Ru", "Ru", "Ru", "Ru", "Ru", "Ru", "Ru", "Ru", "Ru", "Ru", "Ru", "Ru"], "cartesian_positions_angstrom": [[-1.585, 3.81, -14.826], [-4.109, -0.471, -14.826], [-4.0, 2.292, -14.826], [-1.61, 0.943, -14.804], [-3.228, 3.747, -12.856], [-3.222, 0.757, -12.784], [-0.964, 2.43, -12.782], [-0.643, -0.364, -12.781], [-1.57, 2.764, -10.738], [-3.222, 0.059, -10.739], [-0.055, -0.021, -10.735], [-4.807, -0.953, -10.121], [-3.245, 1.918, -10.119], [-1.654, 4.64, -10.118], [-3.239, 1.883, -8.16], [-4.845, -0.938, -8.161], [-1.628, 4.668, -8.159], [-1.61, 2.799, -7.504], [-0.008, 5.607, -7.504], [-3.237, 0.01, -7.504], [-3.238, 0.004, -5.542], [-0.002, 0.001, -5.542], [-1.618, 2.805, -5.542], [0.001, 1.87, -4.897], [-1.621, 4.674, -4.897], [-3.239, 1.872, -4.897], [0.0, 1.87, -2.929], [-1.619, 4.675, -2.929], [-3.239, 1.87, -2.929], [-3.239, 0.0, -2.296], [0.0, 0.0, -2.296], [-1.619, 2.805, -2.296], [-3.239, 0.0, -0.316], [0.0, 0.0, -0.316], [-1.619, 2.805, -0.316], [0.0, 1.87, 0.316], [-1.619, 4.675, 0.316], [-3.239, 1.87, 0.316], [0.0, 1.87, 2.296], [-1.619, 4.675, 2.296], [-3.239, 1.87, 2.296], [-3.239, 0.0, 2.929], [0.0, 0.0, 2.929], [-1.619, 2.805, 2.929], [-3.235, -0.002, 4.909], [-0.005, -0.0, 4.909], [-1.619, 2.811, 4.909], [-0.0, 1.87, 5.522], [-1.62, 4.675, 5.546], [-3.24, 1.87, 5.517], [-3.239, 1.872, 7.498], [-4.858, -0.934, 7.506], [-1.619, -0.934, 7.538], [-1.622, 2.789, 8.125], [-3.253, 0.012, 8.126], [-4.843, 2.812, 8.129], [-1.626, 2.777, 10.11], [-3.26, 0.023, 10.11], [-4.834, 2.813, 10.114], [-1.625, 4.672, 10.668], [-4.858, -0.934, 10.869], [-3.239, 1.872, 10.917], [-1.561, 1.898, 13.173], [-4.037, 0.46, 13.173], [-4.03, -2.278, 13.174], [-1.583, -0.901, 13.263], [-0.754, 3.284, 15.233], [-3.225, -0.916, 15.234], [-0.767, 0.526, 15.234], [-3.204, 1.896, 15.225], [-1.59, 1.903, 17.349], [-4.008, 0.502, 17.349], [-1.584, -0.905, 17.341], [-4.011, -2.314, 17.35], [-0.774, 0.493, 19.435], [-3.201, -0.903, 19.435], [-0.772, 3.304, 19.435], [-3.196, 1.9, 19.443], [-1.569, 1.897, 21.538], [-4.012, 0.506, 21.538], [-1.589, -0.911, 21.539], [-4.011, -2.306, 21.532], [-0.761, 0.476, 23.622], [-3.219, -0.901, 23.621], [-0.768, 3.302, 23.63], [-3.183, 1.916, 23.621]]}, "structure_relaxed_in_r2scan": {"lattice_angstrom": [[0.0, 5.61, 0.0], [-4.858, -2.805, 0.0], [-2.404, -3.246, 40.521]], "species": ["Ru", "Ru", "Ru", "Ru", "Ru", "Ru", "Ru", "Ru", "O", "O", "O", "Zn", "Zn", "Zn", "O", "O", "O", "Zn", "Zn", "Zn", "O", "O", "O", "Zn", "Zn", "Zn", "O", "O", "O", "Zn", "Zn", "Zn", "O", "O", "O", "Zn", "Zn", "Zn", "O", "O", "O", "Zn", "Zn", "Zn", "O", "O", "O", "Zn", "Zn", "Zn", "O", "O", "O", "Zn", "Zn", "Zn", "O", "O", "O", "Zn", "Zn", "Zn", "Ru", "Ru", "Ru", "Ru", "Ru", "Ru", "Ru", "Ru", "Ru", "Ru", "Ru", "Ru", "Ru", "Ru", "Ru", "Ru", "Ru", "Ru", "Ru", "Ru", "Ru", "Ru", "Ru", "Ru"], "cartesian_positions_angstrom": [[-1.583, 3.807, -14.825], [-4.097, -0.478, -14.82], [-3.996, 2.295, -14.828], [-1.608, 0.946, -14.813], [-3.221, 3.736, -12.88], [-3.219, 0.768, -12.817], [-0.952, 2.417, -12.818], [-0.657, -0.371, -12.818], [-1.584, 2.772, -10.744], [-3.228, 0.05, -10.744], [-0.046, -0.019, -10.742], [-4.824, -0.948, -10.121], [-3.245, 1.905, -10.115], [-1.647, 4.651, -10.117], [-3.241, 1.88, -8.148], [-4.849, -0.939, -8.152], [-1.628, 4.668, -8.149], [-1.612, 2.799, -7.508], [-0.009, 5.607, -7.508], [-3.238, 0.008, -7.508], [-3.239, 0.002, -5.539], [-0.002, -0.0, -5.54], [-1.618, 2.804, -5.54], [0.001, 1.869, -4.898], [-1.621, 4.674, -4.899], [-3.239, 1.871, -4.899], [0.0, 1.87, -2.929], [-1.619, 4.675, -2.929], [-3.239, 1.87, -2.929], [-3.239, 0.0, -2.296], [0.0, 0.0, -2.296], [-1.619, 2.805, -2.296], [-3.239, 0.0, -0.316], [0.0, 0.0, -0.316], [-1.619, 2.805, -0.316], [0.0, 1.87, 0.316], [-1.619, 4.675, 0.316], [-3.239, 1.87, 0.316], [0.0, 1.87, 2.296], [-1.619, 4.675, 2.296], [-3.239, 1.87, 2.296], [-3.239, 0.0, 2.929], [0.0, 0.0, 2.929], [-1.619, 2.805, 2.929], [-3.232, -0.003, 4.902], [-0.005, -0.002, 4.902], [-1.617, 2.812, 4.902], [0.001, 1.871, 5.527], [-1.618, 4.676, 5.563], [-3.238, 1.871, 5.522], [-3.236, 1.872, 7.49], [-4.855, -0.933, 7.496], [-1.617, -0.934, 7.545], [-1.619, 2.782, 8.146], [-3.255, 0.016, 8.147], [-4.834, 2.816, 8.147], [-1.619, 2.772, 10.119], [-3.257, 0.026, 10.119], [-4.821, 2.819, 10.119], [-1.614, 4.676, 10.644], [-4.85, -0.932, 10.897], [-3.232, 1.874, 10.927], [-1.543, 1.916, 13.216], [-4.048, 0.443, 13.221], [-4.024, -2.257, 13.217], [-1.584, -0.908, 13.283], [-0.77, 3.29, 15.253], [-3.218, -0.915, 15.255], [-0.775, 0.505, 15.253], [-3.21, 1.893, 15.256], [-1.584, 1.904, 17.338], [-4.009, 0.506, 17.341], [-1.58, -0.898, 17.335], [-4.012, -2.308, 17.342], [-0.784, 0.485, 19.428], [-3.205, -0.913, 19.428], [-0.781, 3.296, 19.429], [-3.206, 1.891, 19.434], [-1.571, 1.902, 21.52], [-4.012, 0.509, 21.52], [-1.584, -0.904, 21.522], [-4.01, -2.299, 21.515], [-0.771, 0.467, 23.608], [-3.227, -0.902, 23.607], [-0.772, 3.297, 23.619], [-3.189, 1.911, 23.606]]}}], "run_times": ["structure search with the learned potential PET-MAD, 3 runs (86 to 164 atoms): 317 to 610 s each on 16 vCPUs (AMD EPYC).", "r²SCAN relaxation in our DFT code, 2 runs (86 to 164 atoms): 202 to 239 s each on 16 vCPUs (AMD EPYC, Intel Xeon).", "r²SCAN single point in our DFT code (164 atoms): 2,128 s on 16 vCPUs (Intel Xeon).", "r²SCAN single point in our DFT code (86 atoms): 135 s on 16 vCPUs (AMD EPYC)."]}